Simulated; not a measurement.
{"formula": "Ba(PF6)2", "space_group": "P-4m2", "property": "band gap under pressure", "method": {"name": "r²SCAN+rVV10, from cells of slightly less and more volume with the shape and atoms relaxed, at 0 K", "program": "dft", "known_error": "In our tests of r²SCAN on nine mostly stiff crystals without moments, the gap's dE/d ln V was on average 1.0 eV from the measured one and its dE/dP 7 meV per GPa, though a soft crystal's error per GPa can be many times that."}, "notes": ["Its molecules, chains or layers are only weakly bound to one another, so the modulus, and any slope per GPa, is rough.", "The remaining notes are on the crystal's structure and ground state.", "The gap of a halide in r²SCAN+rVV10 is typically 25 to 35% too narrow, by our tests."], "caution": "Some of these results are doubtful; see the notes after them.", "values": {"gap_slope_with_pressure_meV_per_GPa": 110, "gap_slope_with_log_volume_eV": -1.92, "least_direct_gap_slope_with_log_volume_eV": -1.95, "hydrostatic_bulk_modulus_GPa": 17.4}, "structure": {"cell": {"a": 5.858, "c": 6.434}, "sites": [["Ba", "1a", 0, 0, 0], ["P", "2g", 0, 0.5, 0.2886], ["F", "2g", 0, 0.5, 0.0287], ["F", "2g", 0, 0.5, 0.5317], ["F", "8l", 0.1943, 0.3035, 0.278]], "relaxed_in": "r²SCAN+rVV10", "starting_structure": "a calculated one, made by putting other elements into a structure from the Materials Project or the Crystallography Open Database and relaxing it with the learned potential PET-OMat"}, "ground_state": {"method": "r²SCAN+rVV10", "program": "dft", "energy_above_hull_meV_per_atom": 17, "band_gap_eV": 8.55, "magnetic_order": "none"}, "notes_on_the_results": {"notes": ["With 2% less and more volume (steps of 0.02 in ln V), and the shape and atoms relaxed, the pressure changes by +0.38 and −0.31 GPa, which is a bulk modulus of 17.4 GPa. Each 1% of volume changes a by 0.13% and c by 0.75%.", "The r²SCAN+rVV10 gap changes by +41 meV when squeezed and by −36 meV when stretched, so dE/d ln V is −1.92 eV and dE/dP is 110.3 meV per GPa.", "The least direct gap changes by +41 meV when squeezed and by −37 meV when stretched, so its dE/d ln V is −1.95 eV and its dE/dP is 111.9 meV per GPa.", "Its elastic constants didn't settle whether the structure is mechanically stable, and these results are for it with its symmetry kept.", "The remaining notes are on the crystal's structure and ground state.", "The crystal's relaxation moved far from the starting structure.", "The crystal lies 17 meV per atom above another structure of this formula, one built by analogy with a form of BaSb₂F₁₂, in space group P1."]}, "run_times": {"this_property": ["r²SCAN+rVV10 relaxation in a fixed cell, 5 runs (15 atoms, 192 k-points): from 7 s (1 step) to 21 s (5 steps) on 16 vCPUs (AMD EPYC), summing to 66 s.", "r²SCAN+rVV10 single point with band energies, 3 runs (15 atoms, 48 k-points, bands at 52 k-points): 9 to 10 s each on 16 vCPUs (AMD EPYC), summing to 29 s.", "Together these used 25 vCPU-minutes."]}}